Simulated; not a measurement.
{"formula": "Mg2HfO4", "space_group": "Fd-3m", "property": "Seebeck coefficient against doping and temperature", "of": {"carriers": "holes"}, "method": {"name": "Boltzmann equation at a constant relaxation time, on HSE06's bands with spin–orbit coupling, as our own script fitted them to its levels and r²SCAN's", "program": "The DFT code and BoltzTraP2 26.3.1", "known_error": "In our only tests with gaps over 1 eV in r²SCAN, on three oxides and TiCoSb, whose gaps reach 2.2 eV, it fell short of all 14 measured coefficients, typically by a third."}, "notes": ["BoltzTraP2 interpolated the bands from 66 k-points that symmetry leaves distinct, and misses further points near the edges by about 3 meV.", "Each mass is that of one parabolic band with as many holes and the same conductivity or Seebeck coefficient.", "While one sign of carrier conducts, the coefficient depends on how the relaxation time changes with energy, and not on its length. The second set of values has scattering in proportion to the density of states, which in doped crystals missed measurements by more, nearly always falling short, and sometimes had the wrong sign.", "Doping only moves the Fermi level in the static crystal's bands, which is crude at 10²¹ per cm³. Phonon drag and polarons are left out, and whether the crystal can be so doped or so heated isn't calculated.", "The remaining notes are on the crystal's structure and ground state.", "The gap in r²SCAN is typically 20 to 30% too narrow, by our tests."], "caution": "Some of these results are doubtful; see the notes after them.", "values": {"net_doping_per_cm3": [1e+18, 1e+19, 1e+20, 1e+21], "seebeck_coefficient_microvolt_per_K": {"300 K": [760, 562, 364, 176], "600 K": [828, 630, 431, 234], "900 K": [866, 667, 469, 271]}, "seebeck_coefficient_with_scattering_by_density_of_states_microvolt_per_K": {"300 K": [698, 499, 303, 120], "600 K": [784, 585, 387, 193], "900 K": [832, 634, 436, 240]}, "conductivity_over_relaxation_time_1e18_per_ohm_m_s": {"300 K": [0.013, 0.13, 1.3, 12], "600 K": [0.0085, 0.085, 0.84, 7.9], "900 K": [0.0061, 0.061, 0.6, 5.8]}, "fermi_level_below_the_valence_band_top_eV": {"300 K": [-0.17, -0.11, -0.05, 0.02], "600 K": [-0.4, -0.28, -0.16, -0.03], "900 K": [-0.65, -0.47, -0.29, -0.1]}, "conductivity_mass_in_electron_masses": {"300 K": [2.2, 2.2, 2.2, 2.4], "600 K": [3.3, 3.3, 3.3, 3.6], "900 K": [4.6, 4.6, 4.7, 4.9]}, "seebeck_mass_in_electron_masses": {"300 K": [7.9, 7.9, 7.9, 7.8], "600 K": [6.7, 6.7, 6.7, 6.4], "900 K": [6.0, 6.0, 5.9, 5.8]}, "highest_power_factor_over_relaxation_time_1e10_W_per_m_K2_s": {"300 K": 36, "600 K": 43, "900 K": 42}, "doping_at_that_power_factor_per_cm3": {"300 K": 1e+21, "600 K": 1e+21, "900 K": 1e+21}, "seebeck_coefficient_at_that_power_factor_microvolt_per_K": {"300 K": 176, "600 K": 234, "900 K": 271}, "gap_of_these_bands_eV": 6.1}, "structure": {"origin_choice": 2, "cell": {"a": 8.603}, "sites": [["Mg", "16c", 0, 0, 0], ["Hf", "8b", 0.375, 0.375, 0.375], ["O", "32e", 0.2433, 0.2433, 0.2433]], "relaxed_in": "r²SCAN", "starting_structure": "a calculated one from the Open Quantum Materials Database"}, "ground_state": {"method": "r²SCAN", "program": "dft", "energy_above_hull_meV_per_atom": 78, "magnetic_order": "none"}, "notes_on_the_results": {"notes": ["The bands are r²SCAN's, corrected by a fit to HSE06's own levels at 34 k-points. Near the edges the fit misses a point that is left out of it by about 2 meV, on average.", "The bands have a gap of 6.10 eV, against a gap of 5.22 eV in r²SCAN with spin–orbit coupling.", "Within 0.3 eV of their top, the valence bands have maxima at X (3 valleys, shared by 2 bands), at Γ (one valley, 0.18 eV lower), at L (4 valleys, 0.20 eV lower), at Γ (one valley, 0.20 eV lower) and further off at other points. Valleys with a barrier of under 15 meV between them count as one.", "The highest power factor is sought among the dopings of 10¹⁷ to 10²¹ per cm³ that give the coefficient the carriers' own sign, and leave the Fermi level within 0.5 eV of the gap. At 300, 600 and 900 K it is still rising at one of those limits."]}, "run_times": {"this_property": ["r²SCAN+SOC single point with band energies, 3 runs (14 atoms, 4×4×4 k-mesh): from 7 s (bands at 16 k-points) to 20 s (bands at 70 k-points) on 16 vCPUs (AMD EPYC), summing to 38 s.", "r²SCAN+SOC single point with band energies, 2 runs (14 atoms, 4×4×4 k-mesh, bands at 4 k-points): 12 to 14 s each on 4 vCPUs (AMD EPYC).", "Gaussian-process model of a hybrid's correction to the bands, 3 runs: 1 s each on 4 vCPUs (AMD EPYC), summing to 3 s.", "HSE06+SOC single point with band energies, 2 runs (14 atoms, 3×3×3 k-mesh, light settings): 74 s (bands at 12 k-points) and 85 s (bands at 18 k-points) on 16 vCPUs (AMD EPYC).", "BoltzTraP2, band interpolation and Boltzmann transport (14 atoms, 12 bands, 66 irreducible k-points): 5 s on 4 vCPUs (AMD EPYC).", "BoltzTraP2, band interpolation and search for valleys (14 atoms, 12 bands, 66 irreducible k-points): 2 s on 4 vCPUs (AMD EPYC).", "Together these used 55 vCPU-minutes."]}}